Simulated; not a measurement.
{"formula": "LaZn2Si2", "space_group": "I4/mmm", "property": "Bader charges", "method": {"name": "r²SCAN, with Bader's analysis of the density", "program": "our DFT code", "known_error": "In our tests on over 100 crystals, our DFT code's and VASP's mean charges of an element differed by 0.01 e in the median, and by about 0.3 e at most, in perchlorates, where our DFT code's match a calculation with all the electrons."}, "notes": ["A Bader charge is not an oxidation state: in a salt it's usually smaller, and in an alloy it also counts how the atoms share the space.", "Our own script averages the atoms' charges, and gives any maximum of the density on a bond between two like atoms of a non-metal or metalloid to those atoms.", "Electrons between the atoms, as in an electride, count as an atom's unless the density has a maximum there."], "caution": "The crystal's structure or ground state is in some doubt; see the notes after the results.", "values": {"mean_charges_e": {"La": 1.43, "Zn": 0.07, "Si": -0.78}, "mean_basin_volumes_Å3": {"La": 21.9, "Zn": 15.1, "Si": 20.5}}, "structure": {"cell": {"a": 4.2, "c": 10.559}, "sites": [["La", "2a", 0, 0, 0], ["Zn", "4d", 0, 0.5, 0.25], ["Si", "4e", 0, 0, 0.3849]], "relaxed_in": "r²SCAN", "starting_structure": "a calculated one from the Alexandria database"}, "ground_state": {"method": "r²SCAN", "program": "our DFT code", "energy_above_hull_meV_per_atom": 33, "magnetic_order": "none"}, "notes_on_the_results": {"notes": ["The remaining notes are on the crystal's structure and ground state.", "Learned potentials relaxed some other structures of this formula and put them higher, and DFT didn't calculate them, so one may still be lower."]}, "run_times": {"this_property": ["Our DFT code, r²SCAN single point with Bader charges (5 atoms, 972 k-points): 12 s on 4 vCPUs (AMD EPYC)."]}}